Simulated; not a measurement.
{"formula": "YAu2", "space_group": "I4/mmm", "property": "relaxed structure and ground state", "method": {"name": "r²SCAN+D4", "program": "dft", "in_general": "The crystal is relaxed with density functional theory in a plane-wave PAW code, using r²SCAN+D4, with spin. That is r²SCAN, a meta-GGA functional, with the D4 correction for dispersion forces. DFT starts from a learned potential's guess (PET-MAD or PET-OMat) where that lies near the starting structure, and from the starting structure too where the guess goes far. A few collinear magnetic orders are tried wherever a moment survives, and the relaxation keeps the starting symmetry unless such an order lowers it. All this is at 0 K, for perfectly ordered crystals, without zero-point energy, spin–orbit coupling or a Hubbard U. D4 adds an attraction between pairs of atoms, whose strength goes by their elements, their numbers of neighbours and their estimated charges, and a term for triples. For many elements the pairs' strength can change abruptly with the number of neighbours, which put steps of up to 40 meV per atom in the energies of their measured crystals as we scaled the cells. Such steps turned up with Be, Na, Mg, K, Ca, Cr, Mn, Fe, Co, Ni, Rb, Sr, Tc, Ru, Pd, In, Sn, Cs, Ba, Eu, Re, Os, Tl and Pb, though seldom with some of them. Smaller ones, of up to about 7 meV per atom, also turned up with some of the other elements, most often Mo and W."}, "structure": {"cell": {"a": 3.711, "c": 8.993}, "sites": [["Y", "2a", 0, 0, 0], ["Au", "4e", 0, 0, 0.3344]], "relaxed_in": "r²SCAN+D4", "starting_structure": "a calculated one from the Materials Project", "before_relaxation": {"space_group": "I4/mmm", "cell": {"a": 3.723, "c": 9.031}, "sites": [["Y", "2a", 0, 0, 0], ["Au", "4e", 0, 0, 0.3349]]}}, "values": {"volume_Å3_per_atom": 20.64, "density_g_per_cm3": 12.95, "formation_energy_eV_per_atom": -0.915, "band_gap_eV": 0.0, "magnetic_order": "none"}, "notes_on_the_results": {"notes": ["Relaxed YAu₂: space group I4/mmm, 3 atoms in the primitive cell, 20.64 Å³ per atom, 12.95 g/cm³", "Neighbours: Y has 10 Au (2 at 3.01 and 8 at 3.02 Å). Au has 5 Au (1 at 2.98 and 4 at 3.03 Å) and 5 Y (1 at 3.01 and 4 at 3.02 Å). The shortest Y–Y distance is 3.71 Å.", "Formation energy: −0.915 eV per atom, from hcp Y (space group P6_3/mmc, ferromagnetic in r²SCAN+D4, unlike the real metal; the moments lower it by about 40 meV per atom) and fcc Au (space group Fm-3m).", "Magnetism: no moments. No lower state came from starting with parallel spins.", "Band gap (r²SCAN+D4): none, so it is a metal. The density of states at the Fermi level, averaged over about 0.1 eV, is 0.34 per eV per atom."]}, "run_times": {"this_calculation": ["r²SCAN+D4 single point, 4 runs (3 atoms): from 4 s (147 k-points, spin-polarised) to 6 s (512 k-points, spin-polarised, light settings) on 4 vCPUs (AMD EPYC), summing to 20 s.", "r²SCAN+D4 relaxation (3 atoms, 576 k-points, 4 steps): 5 s on 4 vCPUs (AMD EPYC).", "r²SCAN+D4 relaxation (3 atoms, 3,888 k-points, 4 steps): 8 s on 16 vCPUs (Intel Xeon).", "r²SCAN+D4 single point with band energies (3 atoms, 864 k-points, bands at 336 k-points): 7 s on 4 vCPUs (AMD EPYC).", "Together these used 4.3 vCPU-minutes."]}}